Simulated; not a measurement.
{"formula": "Rb2MnInBr6", "space_group": "Fm-3m", "property": "relaxed structure and formation energy", "method": {"name": "r²SCAN+U+rVV10 (U = 1.7 eV on Mn)", "program": "dft", "known_error": "On oxides and halides with a U in our tests, it missed measured formation enthalpies by 0.03 eV per atom and volumes by 2% on average. Its competing phases and elements may have used any of our builds. Put on one zero, their energies agreed within 0.13 meV per atom in nine of ten, but about one magnetic run in fifty ended in another state."}, "notes": ["A learned potential took the relaxation's first steps, and DFT finished it. No distortion of lower symmetry was looked for, except any that an order of spins or orbitals brings, so the crystal may be unstable against one.", "The hull is built from a list of measured and predicted phases of these elements, in the same method. Most of those were relaxed by a learned potential and then loosely by DFT, which in a few left the potential's cell as it was.", "The energies of the metals with a U, and of O₂, F₂ and Cl₂, each have a shift that is fitted to measured formation enthalpies.", "The states at the Fermi level are averaged over about 0.1 eV.", "The formation energy is relative to bcc Rb, Mn's fitted energy, fcc In and solid Br₂.", "Our list of phases has no other structure of this formula, so none was compared.", "r²SCAN+U+rVV10 can choose the wrong magnetic order, or give one to a crystal that really has none."], "caution": "Some of these results are doubtful; see the notes after them.", "values": {"formation_energy_eV_per_atom": -1.419, "energy_above_hull_meV_per_atom": 73, "band_gap_eV": 0.0, "states_at_fermi_level_per_eV_per_atom": 0.12, "unenhanced_sommerfeld_coefficient_mJ_per_K2_per_mol_of_atoms": 0.27, "density_g_per_cm3": 4.15, "volume_Å3_per_atom": 32.81, "magnetic_order": "antiferromagnetic", "kind_of_order_is_decided_in_this_method": true, "net_moment_μB_per_formula_unit": 0.0, "dimensions_of_bonding": 3, "is_polar": false, "nearest_neighbours_Å": {"Mn–Br": 2.65, "In–Br": 2.82, "Rb–Br": 3.87}, "neighbours": {"Rb": "12 Br at 3.87 Å [RbBr₁₂ cuboctahedron]", "Mn": "6 Br at 2.65 Å [MnBr₆ octahedron]", "In": "6 Br at 2.82 Å [InBr₆ octahedron]", "Br": "1 Mn at 2.65 Å, 1 In at 2.82 Å (Mn–Br–In 180°) and 4 Rb at 3.87 Å"}, "lowest_mixture_of_other_formulas": [{"formula": "RbInBr3", "space_group": "P-3", "share_of_atoms": 0.5, "formation_energy_eV_per_atom": -1.4, "structure_is_by_analogy": true}, {"formula": "RbMnBr3", "space_group": "Pnma", "share_of_atoms": 0.5, "formation_energy_eV_per_atom": -1.585, "structure_is_by_analogy": true}], "energy_above_that_mixture_meV_per_atom": 73}, "structure": {"cell": {"a": 10.948}, "sites": [["Rb", "8c", 0.25, 0.25, 0.25], ["Mn", "4a", 0, 0, 0], ["In", "4b", 0.5, 0.5, 0.5], ["Br", "24e", 0.2422, 0, 0]], "relaxed_in": "r²SCAN+U+rVV10 (U = 1.7 eV on Mn)", "before_relaxation": {"source": "a calculated one from the Open Quantum Materials Database", "space_group": "Fm-3m", "cell": {"a": 11.073}, "sites": [["Rb", "8c", 0.25, 0.25, 0.25], ["Mn", "4a", 0, 0, 0], ["In", "4b", 0.5, 0.5, 0.5], ["Br", "24e", 0.2387, 0, 0]]}}, "notes_on_the_results": {"notes": ["Through its 6 Br, Mn shares corners with 6 In. Through its 6 Br, In shares corners with 6 Mn. That count leaves out Rb.", "In its magnetic order, a distortion strains the crystal by up to 0.4% and shifts atoms by up to 0.09 Å, which is averaged out in the structure that is given. Before that averaging, Mn has 6 Br (3 at 2.60 and 3 at 2.70 Å).", "Occupations of the d shells' natural orbitals, out of 1 for each spin, with U = 1.7 eV on Mn: Mn, majority 1.00 × 3, 0.98 × 2 and minority 0.12 × 2, 0.03 × 3.", "The electrons with a U may settle in several states, and this is the lowest that a search found in this cell.", "Its electrons could fill whole bands, but these overlap the next by at least 1.03 eV.", "The crystal comes out as a metal with its U, which suits insulators: a U favours moments, and an order of charges or orbitals that would open a gap can be missed."]}, "run_times": {"relaxation_and_ground_state": ["The learned potential PET-OMat, first guess at the structure, which DFT may not use (10 atoms): 5 s on 4 vCPUs (AMD EPYC).", "r²SCAN+U+rVV10 single point, 7 runs (10 atoms, spin-polarised): from 8 s (3×3×3 k-mesh) to 14 s (4×4×4 k-mesh, light settings) on 4 vCPUs (Intel Xeon), summing to 79 s.", "r²SCAN+U+rVV10 single point, 6 runs (spin-polarised, light settings): from 6 s (20 atoms, 32 k-points) to 19 s (40 atoms, 16 k-points) on 16 vCPUs (Intel Xeon), summing to 79 s.", "r²SCAN+U+rVV10 search for the lowest filling of the orbitals, 2 runs (spin-polarised, light settings): 15 s (10 atoms, 2×2×2 k-mesh) and 47 s (40 atoms, 4 k-points) on 4 vCPUs (Intel Xeon).", "r²SCAN+U+rVV10 relaxation, 8 runs (spin-polarised): from 9 s (10 atoms, 7×7×7 k-mesh, 3 steps) to 2.2 min (40 atoms, 128 k-points, 6 steps) on 16 vCPUs (Intel Xeon), summing to 8.1 min.", "r²SCAN+U+rVV10 single point with band energies (40 atoms, 128 k-points, bands at 35 k-points, spin-polarised): 73 s on 16 vCPUs (Intel Xeon).", "Together these used 3.0 vCPU-hours."]}}